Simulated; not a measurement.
{"formula": "Ca3P4O13", "space_group": "C2/c", "property": "electric field gradients and quadrupole couplings", "method": {"name": "r²SCAN", "program": "dft", "known_error": "In our tests on 74 crystals, 83 quadrupole couplings of various elements lay typically 10% from the measured ones, and within 25% four times in five, though small ones can be far off."}, "notes": ["The gradients are for atoms at rest. Vzz is the tensor's principal value of largest size. A coupling is the size of eQVzz/h, for the isotope's tabulated quadrupole moment Q (Stone, IAEA, INDC(NDS)-0833, 2021). A site's number counts its element's sites in the structure's order.", "The remaining notes are on the crystal's structure and ground state.", "The gap in r²SCAN is typically 20 to 30% too narrow, by our tests."], "caution": "Some of these results are doubtful; see the notes after them.", "structure": {"cell": {"a": 13.632, "b": 8.175, "c": 9.371, "beta": 108.43}, "sites": [["Ca", "4e", 0, 0.0724, 0.25], ["Ca", "8f", 0.2059, 0.2031, 0.6871], ["P", "8f", 0.0852, 0.196, 0.9802], ["P", "8f", 0.1099, 0.473, 0.3546], ["O", "4e", 0, 0.4066, 0.25], ["O", "8f", 0.0271, 0.1438, 0.5829], ["O", "8f", 0.0822, 0.3937, 0.9546], ["O", "8f", 0.1489, 0.1155, 0.8932], ["O", "8f", 0.1286, 0.178, 0.1495], ["O", "8f", 0.1585, 0.3266, 0.4448], ["O", "8f", 0.1703, 0.4604, 0.7597]], "relaxed_in": "r²SCAN", "starting_structure": "a calculated one from the Open Quantum Materials Database"}, "values": {"sites": {"Ca1": {"Vzz_1e21_V_per_m2": -4.08, "asymmetry": 0.89, "isotope": "43Ca", "quadrupole_coupling_size_MHz": 4.03, "highest_NQR_line_MHz": 0.788}, "Ca2": {"Vzz_1e21_V_per_m2": 1.71, "asymmetry": 0.6, "isotope": "43Ca", "quadrupole_coupling_size_MHz": 1.69, "highest_NQR_line_MHz": 0.348}, "P1": {"Vzz_1e21_V_per_m2": 7.41, "asymmetry": 0.15}, "P2": {"Vzz_1e21_V_per_m2": -6.29, "asymmetry": 0.78}, "O1": {"Vzz_1e21_V_per_m2": 13.5, "asymmetry": 0.46, "Vzz_axis": "at 20° to its shortest bond (to P)", "isotope": "17O", "quadrupole_coupling_size_MHz": 8.36, "highest_NQR_line_MHz": 2.41}, "O2": {"Vzz_1e21_V_per_m2": 8.27, "asymmetry": 0.1, "Vzz_axis": "towards a neighbouring P", "isotope": "17O", "quadrupole_coupling_size_MHz": 5.12, "highest_NQR_line_MHz": 1.53}, "O3": {"Vzz_1e21_V_per_m2": 13.8, "asymmetry": 0.23, "Vzz_axis": "at 19° to its shortest bond (to P)", "isotope": "17O", "quadrupole_coupling_size_MHz": 8.57, "highest_NQR_line_MHz": 2.54}, "O4": {"Vzz_1e21_V_per_m2": 8.03, "asymmetry": 0.38, "Vzz_axis": "towards a neighbouring P", "isotope": "17O", "quadrupole_coupling_size_MHz": 4.97, "highest_NQR_line_MHz": 1.45}, "O5": {"Vzz_1e21_V_per_m2": 8.34, "asymmetry": 0.25, "Vzz_axis": "towards a neighbouring P", "isotope": "17O", "quadrupole_coupling_size_MHz": 5.16, "highest_NQR_line_MHz": 1.53}, "O6": {"Vzz_1e21_V_per_m2": 8.0, "asymmetry": 0.07, "Vzz_axis": "towards a neighbouring P", "isotope": "17O", "quadrupole_coupling_size_MHz": 4.95, "highest_NQR_line_MHz": 1.48}, "O7": {"Vzz_1e21_V_per_m2": 7.77, "asymmetry": 0.26, "Vzz_axis": "towards a neighbouring P", "isotope": "17O", "quadrupole_coupling_size_MHz": 4.81, "highest_NQR_line_MHz": 1.42}}}, "ground_state": {"method": "r²SCAN", "program": "dft", "energy_above_hull_meV_per_atom": 26, "magnetic_order": "none"}, "notes_on_the_results": {"notes": ["By Löwdin's projections, O1's p orbital along the axis of Vzz holds 1.49 electrons, and the two across it 1.81 each on average; O3's p orbital along the axis of Vzz holds 1.48 electrons, and the two across it 1.81 each on average; O5's p orbital along the axis of Vzz holds 1.56 electrons, and the two across it 1.77 each on average. These counts move charge from anions to cations, so they compare only between sites with like neighbours, and to about 0.03 electron. In our tests such counts followed large changes of a gradient, but not always those of about 10%.", "Where the asymmetry is near 1, Vzz's sign and axis say little."]}, "run_times": {"this_property": ["r²SCAN single point with electric field gradients (40 atoms, 84 k-points): 17 s on 16 vCPUs (AMD EPYC).", "r²SCAN single point (40 atoms, 84 k-points): 24 s on 16 vCPUs (AMD EPYC).", "Together these used 11 vCPU-minutes."]}}